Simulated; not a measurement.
{"formula": "Sc4Rh5Ga", "space_group": "P4/mmm", "property": "electric field gradients and quadrupole couplings", "method": {"name": "r²SCAN", "program": "dft", "known_error": "In our tests on 74 crystals, 83 quadrupole couplings of various elements lay typically 10% from the measured ones, and within 25% four times in five, though small ones can be far off."}, "notes": ["The gradients are for atoms at rest. Vzz is the tensor's principal value of largest size. A coupling is the size of eQVzz/h, for the isotope's tabulated quadrupole moment Q (Stone, IAEA, INDC(NDS)-0833, 2021). A site's number counts its element's sites in the structure's order."], "structure": {"cell": {"a": 3.184, "c": 15.685}, "sites": [["Sc", "2g", 0, 0, 0.103], ["Sc", "2g", 0, 0, 0.3086], ["Rh", "1c", 0.5, 0.5, 0], ["Rh", "2h", 0.5, 0.5, 0.205], ["Rh", "2h", 0.5, 0.5, 0.4101], ["Ga", "1b", 0, 0, 0.5]], "relaxed_in": "r²SCAN", "starting_structure": "a calculated one from the Alexandria database"}, "values": {"sites": {"Sc1": {"Vzz_1e21_V_per_m2": 0.23, "asymmetry": 0.0, "isotope": "45Sc", "quadrupole_coupling_size_MHz": 1.24, "highest_NQR_line_MHz": 0.266}, "Sc2": {"Vzz_1e21_V_per_m2": 0.4, "asymmetry": 0.0, "isotope": "45Sc", "quadrupole_coupling_size_MHz": 2.14, "highest_NQR_line_MHz": 0.458}, "Rh1": {"Vzz_1e21_V_per_m2": -0.37, "asymmetry": 0.0}, "Rh2": {"Vzz_1e21_V_per_m2": null}, "Rh3": {"Vzz_1e21_V_per_m2": -5.26, "asymmetry": 0.0}, "Ga": {"Vzz_1e21_V_per_m2": -3.51, "asymmetry": 0.0, "Vzz_axis": "along c", "isotope": "69Ga", "quadrupole_coupling_size_MHz": 14.5, "highest_NQR_line_MHz": 7.25}}}, "ground_state": {"method": "r²SCAN", "program": "dft", "energy_above_hull_meV_per_atom": 45, "magnetic_order": "none"}, "notes_on_the_results": {"notes": ["In 10²¹ V/m², Vzz comes out as +0.16 (asymmetry 0.00) at Rh2. That isn't given as a value, since it changes much with the k-points.", "By Löwdin's projections, Ga's p orbital along the axis of Vzz holds 0.87 electrons, and the two across it 0.72 each on average. These counts move charge from anions to cations, so they compare only between sites with like neighbours, and to about 0.03 electron. In our tests an imbalance of under 0.2 electron followed the gradient poorly.", "At Sc1, Sc2, Rh1 and Rh3, a coarser mesh of k-points may change the gradient by up to a quarter, or by 0.04 × 10²¹ V/m² where it is small."]}, "run_times": {"this_property": ["r²SCAN single point with electric field gradients (10 atoms, 2,592 k-points): 43 s on 16 vCPUs (Intel Xeon).", "r²SCAN single point with electric field gradients (10 atoms, 1,176 k-points): 65 s on 4 vCPUs (Intel Xeon).", "r²SCAN single point (10 atoms, 576 k-points): 46 s on 4 vCPUs (Intel Xeon).", "Together these used 19 vCPU-minutes."]}}